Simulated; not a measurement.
{"material": "Fm-3m LaSe(100) on P4/mbm Ta₃B₂(110)", "family": "joints between two conductors", "design": {"substrate": "Ta3B2", "film": "LaSe", "fit": 1}, "method": "One abrupt interface between two stoichiometric slabs in vacuum, at 0 K, with the film strained to the substrate. Indices are on the axes of each space group's standard setting. Each crystal was relaxed beforehand in r²SCAN+rVV10 in VASP. The learned potential PET-MAD ranked its faces and endings, and with D3 chose the arrangement, and but for magnetic metals and some other magnets set the film's thinning and inner displacements and each slab's far face, which DFT holds as they are. r²SCAN+rVV10 in our DFT code (PAW, 480 eV, dipole correction) relaxed up to 6 Å on each side of the interface, and the same atoms of each slab alone, for up to three pairs of endings. The values are those of the pair with the highest work of separation less the cost of its two cuts, which is the potential's less what the bare slabs gain in DFT.", "check_against_measurements": {"summary": "The works were compared with published values for 30 pairs. The 6 pairs of solid elements, whose values rest on estimated surface energies, were 0.27 J/m² off (root mean square), but the 24 of a metal on a carbide, nitride or boride, mostly measured as liquid drops and then raised by 28% (the median by which the solid metals' calculated surface energies exceed their liquids' measured surface tensions), were 1.3 J/m² too high on average, and their differences hardly beat predicting none (1.15 against 1.26 J/m²). The work functions of 41 faces, nearly all of elements, were 0.31 eV off, and 0.11 eV too low on average. Works between other compounds, and the distance, are unchecked. About a fifth of the library was added after this comparison: most of its magnets, ordered alloys and semimetals, every crystal of over 24 atoms, and those with Pr, Nd or a noble gas.", "properties": {"work of separation": {"bar": "missed, with an error in a change of 1.18 J/m², against a bar of 0.45 and 1.44 for predicting no change", "least_change_taken_as_resolved": "1.45 J/m²"}, "contact potential": {"bar": "missed, with an error in a change of 0.41 eV, against a bar of 0.30 and 0.82 for predicting no change", "least_change_taken_as_resolved": "0.45 eV"}}}, "warnings": ["Nothing tests whether the two crystals would react, or whether this interface could be grown. Other faces, endings or oxygen contents can give very different values."], "substrate": {"formula": "Ta3B2", "space_group": "P4/mbm", "lattice_lengths_A": [6.169, 6.169, 3.28], "face": "(110)", "cells_in_the_ending": 1, "outer_planes_before_relaxing": "B, Ta₂B₂ at 0.9 Å, B at 1.9 Å, Ta at 2.5 Å", "bare_work_function_eV": 5.0}, "film": {"formula": "LaSe", "space_group": "Fm-3m", "lattice_lengths_A": [6.083, 6.083, 6.083], "face": "(100)", "cells_in_the_ending": 1, "outer_planes_before_relaxing": "LaSe, LaSe at 3.0 Å", "note": "The lattice lengths are the unstrained crystal's, and the bare levels the strained film's.", "bare_work_function_eV": 2.3}, "fit": "6 cells of LaSe(100) on 4 of Ta₃B₂(110), with [011] along [1-10], in 114.5 Å² and 168 atoms; the film is strained by +1.7% and +1.4% in the plane and −0.3% along its normal", "values": {"work_of_separation_J_per_m2": 2.51, "shortest_distance_across_A": 2.46, "contact_potential_eV": -2.69}, "standard_errors": {}, "definitions": {"work_of_separation_J_per_m2": "The energy to part the interface into two relaxed slabs, with the film still strained.", "shortest_distance_across_A": "The shortest distance between an atom of the substrate and one of the film.", "contact_potential_eV": "The film's work function less the substrate's, on the bare faces that join."}, "search": ["the learned potential PET-MAD, with D3's dispersion, relaxed 30 placings of 3 pairs of endings, and has a work of separation of 2.56 J/m² for this one", "Ta₃B₂ ends, before relaxing and in one cell of its face, in B, Ta₂B₂ at 0.9 Å, B at 1.9 Å, Ta at 2.5 Å", "LaSe ends, before relaxing and in one cell of its face, in LaSe, LaSe at 3.0 Å"], "other_endings": ["in the same DFT with Ta₃B₂ ending in Ta, Ta at 0.6 Å, B at 1.2 Å, Ta₂B₂ at 2.2 Å, which ranks 0.53 J/m² behind: contact potential −1.56 eV and work of separation 2.13 J/m² (its joined cell's furthest atom, of La, moved 1.27 Å; less sure, for a rearranged joined cell)", "in the same DFT with Ta₃B₂ ending in Ta, Ta₂ at 0.6 Å, Ta at 1.3 Å, B at 1.9 Å, which ranks 0.59 J/m² behind: contact potential −2.62 eV and work of separation 1.93 J/m² (its joined cell's furthest atom, of Se, moved 0.48 Å)"], "bonding": "shortest distance across 2.46 Å (La–B, the film's atom first); contacts within 1.17 times their covalent radii and 0.7 Å of both atoms' shortest: La–B 10.5 per nm² at 2.46–2.83 Å, Se–Ta 5.2 per nm² at 2.91–3.25 Å, La–Ta 1.7 per nm² at 3.35 Å", "structure": {"cell_A": [[0.0, 8.724, 0.0], [-13.121, 0.0, 0.0], [0.0, 0.0, 38.4]], "symbols": "Ta Ta Ta Ta B Ta Ta B B B Ta Ta Ta Ta B Ta Ta B B B Ta Ta Ta Ta B Ta Ta B B B Ta Ta Ta Ta B Ta Ta B B B Ta Ta Ta Ta B Ta Ta B B B Ta Ta Ta Ta B Ta Ta B B B Ta Ta Ta Ta B Ta Ta B B B Ta Ta Ta Ta B Ta Ta B B B Ta Ta Ta Ta B Ta Ta B B B Ta Ta Ta Ta B Ta Ta B B B Ta Ta Ta Ta B Ta Ta B B B Ta Ta Ta Ta B Ta Ta B B B La Se La Se La Se La Se La Se La Se La Se La Se La Se La Se La Se La Se La Se La Se La Se La Se La Se La Se La Se La Se La Se La Se La Se La Se", "substrate_atoms": 120, "positions_from_the_learned_potential_A": [[-8.2, 2.19, 7.43], [-9.84, 4.37, 7.8], [-9.84, 8.72, 7.8], [-8.2, 6.54, 8.63], [-9.84, 2.18, 9.14], [-8.2, 3.73, 10.07], [-8.2, 0.63, 10.07], [-9.84, 5.58, 10.06], [-9.84, 7.5, 10.06], [-9.84, 2.18, 11.02], [-8.2, 6.54, 11.64], [-9.84, 8.72, 12.25], [-9.84, 4.36, 12.25], [-8.2, 2.18, 12.89], [-9.84, 6.54, 13.49], [-8.2, 8.09, 14.45], [-8.2, 5.0, 14.44], [-9.83, 1.23, 14.43], [-9.83, 3.13, 14.43], [-9.84, 6.54, 15.39], [-8.2, 2.18, 15.99], [-9.83, 4.36, 16.65], [-9.83, 0.01, 16.65], [-8.2, 6.54, 17.34], [-9.86, 2.18, 17.76], [-8.2, 3.76, 19.0], [-8.2, 0.61, 19.0], [-9.88, 5.61, 18.67], [-9.88, 7.48, 18.67], [-9.87, 2.18, 19.42], [-4.92, 2.19, 7.43], [-6.56, 4.37, 7.8], [-6.56, 8.72, 7.8], [-4.92, 6.54, 8.63], [-6.56, 2.18, 9.14], [-4.92, 3.73, 10.07], [-4.92, 0.63, 10.07], [-6.56, 5.58, 10.06], [-6.56, 7.5, 10.06], [-6.56, 2.18, 11.02], [-4.92, 6.54, 11.64], [-6.56, 8.72, 12.25], [-6.56, 4.36, 12.25], [-4.92, 2.18, 12.89], [-6.56, 6.54, 13.49], [-4.93, 8.09, 14.43], [-4.93, 4.99, 14.43], [-6.57, 1.23, 14.43], [-6.57, 3.13, 14.43], [-6.56, 6.54, 15.39], [-4.93, 2.18, 15.97], [-6.56, 4.36, 16.65], [-6.57, 0.01, 16.65], [-4.91, 6.54, 17.28], [-6.54, 2.18, 17.76], [-4.85, 3.73, 18.89], [-4.85, 0.63, 18.89], [-6.52, 5.61, 18.67], [-6.52, 7.48, 18.67], [-6.52, 2.18, 19.42], [-1.64, 2.19, 7.43], [-3.28, 4.37, 7.8], [-3.28, 8.72, 7.8], [-1.64, 6.54, 8.63], [-3.28, 2.18, 9.14], [-1.64, 3.73, 10.07], [-1.64, 0.63, 10.07], [-3.28, 5.58, 10.06], [-3.28, 7.5, 10.06], [-3.28, 2.18, 11.02], [-1.64, 6.54, 11.64], [-3.28, 8.72, 12.25], [-3.28, 4.36, 12.25], [-1.64, 2.18, 12.89], [-3.28, 6.54, 13.49], [-1.64, 8.09, 14.42], [-1.64, 4.99, 14.42], [-3.29, 1.23, 14.41], [-3.28, 3.13, 14.41], [-3.28, 6.54, 15.36], [-1.64, 2.18, 15.95], [-3.3, 4.36, 16.6], [-3.3, 0.0, 16.6], [-1.64, 6.54, 17.19], [-3.28, 2.18, 17.71], [-1.64, 3.72, 18.71], [-1.64, 0.64, 18.7], [-3.23, 5.65, 18.64], [-3.23, 7.44, 18.64], [-3.21, 2.18, 19.4], [-11.48, 2.19, 7.43], [-0.0, 4.37, 7.8], [-0.0, 8.72, 7.8], [-11.48, 6.54, 8.63], [-0.0, 2.18, 9.14], [-11.48, 3.73, 10.07], [-11.48, 0.63, 10.07], [-0.0, 5.58, 10.06], [-0.0, 7.5, 10.06], [-0.0, 2.18, 11.02], [-11.48, 6.54, 11.64], [-13.12, 8.72, 12.25], [-0.0, 4.36, 12.25], [-11.48, 2.18, 12.89], [0.0, 6.54, 13.49], [-11.47, 8.09, 14.43], [-11.47, 4.99, 14.43], [-13.12, 1.23, 14.41], [-13.12, 3.13, 14.41], [-13.12, 6.54, 15.36], [-11.47, 2.18, 15.97], [-13.1, 4.36, 16.6], [-13.1, 0.0, 16.6], [-11.49, 6.54, 17.28], [-13.12, 2.18, 17.71], [-11.55, 3.73, 18.9], [-11.55, 0.63, 18.9], [-0.05, 5.65, 18.64], [-0.05, 7.44, 18.64], [-0.07, 2.18, 19.4], [-3.8, 4.37, 30.68], [-5.99, 2.19, 30.97], [-5.99, 2.18, 27.84], [-3.8, 4.36, 27.8], [-3.8, 4.38, 24.79], [-6.0, 2.18, 24.86], [-6.05, 2.18, 21.84], [-3.95, 4.41, 21.81], [-12.55, 4.37, 30.68], [-1.61, 2.19, 30.97], [-1.61, 2.18, 27.84], [-12.55, 4.36, 27.8], [-12.55, 4.38, 24.78], [-1.61, 2.18, 24.76], [-1.64, 2.18, 21.64], [-12.41, 4.4, 21.8], [-8.18, 4.37, 30.68], [-10.36, 2.19, 30.97], [-10.36, 2.18, 27.84], [-8.18, 4.36, 27.8], [-8.18, 4.39, 24.81], [-10.35, 2.18, 24.86], [-10.31, 2.18, 21.84], [-8.18, 4.43, 21.78], [-3.8, 0.0, 30.68], [-5.99, 6.55, 30.97], [-5.99, 6.54, 27.84], [-3.8, 0.0, 27.8], [-3.8, 8.7, 24.79], [-6.0, 6.54, 24.73], [-5.99, 6.55, 21.08], [-3.95, 8.68, 21.81], [-12.55, 0.0, 30.68], [-1.61, 6.55, 30.97], [-1.61, 6.54, 27.84], [-12.55, 0.0, 27.8], [-12.55, 8.7, 24.79], [-1.61, 6.54, 24.69], [-1.63, 6.55, 20.82], [-12.41, 8.68, 21.8], [-8.18, 0.0, 30.68], [-10.36, 6.55, 30.97], [-10.36, 6.54, 27.84], [-8.18, 0.0, 27.8], [-8.18, 8.7, 24.81], [-10.35, 6.54, 24.73], [-10.37, 6.54, 21.09], [-8.18, 8.66, 21.78]], "relaxed_positions_A": [[-8.2, 2.19, 7.43], [-9.84, 4.37, 7.8], [-9.84, 8.72, 7.8], [-8.2, 6.54, 8.63], [-9.84, 2.18, 9.14], [-8.2, 3.73, 10.07], [-8.2, 0.63, 10.07], [-9.84, 5.58, 10.06], [-9.84, 7.5, 10.06], [-9.84, 2.18, 11.02], [-8.2, 6.54, 11.64], [-9.84, 8.72, 12.25], [-9.84, 4.36, 12.25], [-8.2, 2.18, 12.89], [-9.84, 6.54, 13.49], [-8.2, 8.08, 14.45], [-8.2, 5.0, 14.45], [-9.84, 1.23, 14.44], [-9.84, 3.13, 14.44], [-9.84, 6.54, 15.39], [-8.2, 2.18, 15.99], [-9.84, 4.35, 16.64], [-9.84, 0.01, 16.64], [-8.2, 6.54, 17.38], [-9.85, 2.18, 17.74], [-8.2, 3.73, 19.01], [-8.2, 0.63, 19.01], [-9.88, 5.59, 18.68], [-9.88, 7.5, 18.68], [-9.88, 2.18, 19.42], [-4.92, 2.19, 7.43], [-6.56, 4.37, 7.8], [-6.56, 8.72, 7.8], [-4.92, 6.54, 8.63], [-6.56, 2.18, 9.14], [-4.92, 3.73, 10.07], [-4.92, 0.63, 10.07], [-6.56, 5.58, 10.06], [-6.56, 7.5, 10.06], [-6.56, 2.18, 11.02], [-4.92, 6.54, 11.64], [-6.56, 8.72, 12.25], [-6.56, 4.36, 12.25], [-4.92, 2.18, 12.89], [-6.56, 6.54, 13.49], [-4.93, 8.08, 14.44], [-4.93, 5.0, 14.44], [-6.56, 1.23, 14.44], [-6.56, 3.13, 14.44], [-6.56, 6.54, 15.39], [-4.93, 2.18, 15.98], [-6.56, 4.35, 16.64], [-6.56, 0.01, 16.64], [-4.91, 6.54, 17.31], [-6.55, 2.18, 17.74], [-4.85, 3.71, 18.87], [-4.85, 0.65, 18.87], [-6.52, 5.59, 18.68], [-6.52, 7.5, 18.68], [-6.52, 2.18, 19.42], [-1.64, 2.19, 7.43], [-3.28, 4.37, 7.8], [-3.28, 8.72, 7.8], [-1.64, 6.54, 8.63], [-3.28, 2.18, 9.14], [-1.64, 3.73, 10.07], [-1.64, 0.63, 10.07], [-3.28, 5.58, 10.06], [-3.28, 7.5, 10.06], [-3.28, 2.18, 11.02], [-1.64, 6.54, 11.64], [-3.28, 8.72, 12.25], [-3.28, 4.36, 12.25], [-1.64, 2.18, 12.89], [-3.28, 6.54, 13.49], [-1.64, 8.08, 14.42], [-1.64, 5.0, 14.42], [-3.28, 1.23, 14.42], [-3.28, 3.13, 14.42], [-3.28, 6.54, 15.36], [-1.64, 2.18, 15.95], [-3.29, 4.36, 16.59], [-3.29, 0.0, 16.59], [-1.64, 6.54, 17.22], [-3.28, 2.18, 17.71], [-1.64, 3.72, 18.7], [-1.64, 0.64, 18.7], [-3.23, 5.64, 18.68], [-3.23, 7.44, 18.68], [-3.21, 2.18, 19.42], [-11.48, 2.19, 7.43], [-0.0, 4.37, 7.8], [-0.0, 8.72, 7.8], [-11.48, 6.54, 8.63], [-0.0, 2.18, 9.14], [-11.48, 3.73, 10.07], [-11.48, 0.63, 10.07], [-0.0, 5.58, 10.06], [-0.0, 7.5, 10.06], [-0.0, 2.18, 11.02], [-11.48, 6.54, 11.64], [-13.12, 8.72, 12.25], [-0.0, 4.36, 12.25], [-11.48, 2.18, 12.89], [0.0, 6.54, 13.49], [-11.47, 8.08, 14.44], [-11.47, 5.0, 14.44], [-13.12, 1.23, 14.42], [-13.12, 3.13, 14.42], [-13.12, 6.54, 15.36], [-11.47, 2.18, 15.98], [-13.1, 4.36, 16.6], [-13.1, 0.0, 16.59], [-11.49, 6.54, 17.31], [-13.12, 2.18, 17.71], [-11.54, 3.71, 18.87], [-11.54, 0.65, 18.87], [-0.05, 5.64, 18.68], [-0.05, 7.44, 18.68], [-0.07, 2.18, 19.42], [-3.81, 4.37, 30.76], [-6.0, 2.18, 31.04], [-6.0, 2.18, 27.91], [-3.81, 4.36, 27.87], [-3.81, 4.39, 24.89], [-6.01, 2.18, 24.89], [-6.06, 2.18, 21.84], [-3.95, 4.38, 21.91], [-12.56, 4.37, 30.76], [-1.62, 2.18, 31.04], [-1.62, 2.18, 27.91], [-12.56, 4.36, 27.87], [-12.55, 4.39, 24.88], [-1.62, 2.18, 24.81], [-1.63, 2.18, 21.68], [-12.43, 4.38, 21.9], [-8.18, 4.37, 30.76], [-10.37, 2.18, 31.04], [-10.37, 2.18, 27.91], [-8.18, 4.36, 27.87], [-8.18, 4.41, 24.9], [-10.36, 2.18, 24.89], [-10.31, 2.18, 21.84], [-8.19, 4.43, 21.84], [-3.81, 0.0, 30.76], [-6.0, 6.55, 31.04], [-6.0, 6.54, 27.91], [-3.81, 0.0, 27.87], [-3.81, 8.69, 24.89], [-6.0, 6.54, 24.77], [-5.95, 6.54, 21.07], [-3.95, 8.7, 21.91], [-12.56, 0.0, 30.76], [-1.62, 6.55, 31.04], [-1.62, 6.54, 27.91], [-12.56, 0.0, 27.87], [-12.55, 8.69, 24.88], [-1.62, 6.54, 24.73], [-1.63, 6.54, 20.84], [-12.43, 8.7, 21.9], [-8.18, 0.0, 30.76], [-10.37, 6.55, 31.04], [-10.37, 6.54, 27.91], [-8.18, 0.0, 27.87], [-8.18, 8.68, 24.89], [-10.36, 6.54, 24.77], [-10.42, 6.54, 21.07], [-8.19, 8.66, 21.84]], "largest_force_eV_per_A": 0.022}, "run_times": ["structure search with the learned potential PET-MAD and D3 (168 atoms): 328 s on 16 vCPUs (AMD EPYC).", "r²SCAN+rVV10 relaxation of a slab in our DFT code, 7 runs (48 to 168 atoms): 65 to 1,610 s each on 16 vCPUs (AMD EPYC, Intel Xeon).", "r²SCAN+rVV10 single point of a slab in our DFT code, 3 runs (168 atoms): 229 to 631 s each on 60 vCPUs (AMD EPYC).", "r²SCAN+rVV10 single point of a slab in our DFT code, 4 runs (48 to 120 atoms): 73 to 111 s each on 16 vCPUs (AMD EPYC, Intel Xeon)."]}